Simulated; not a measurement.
{"formula": "La4RhIr2", "space_group": "C2/m", "property": "Mössbauer parameters", "of": {"nucleus": "193Ir"}, "method": {"name": "r²SCAN", "program": "dft", "known_error": "These runs use's own PAW data, which differ from the ground state's."}, "notes": ["Spin–orbit coupling is left out, which can move the gradients at and beside Ir. In our tests it moved some heavy elements' by next to nothing, and Bi's in Bi₂Se₃ by over half."], "values": {"sites": {"Ir": {"isomer_shift_mm_per_s": 3.25, "quadrupole_splitting_mm_per_s": -3.64, "Vzz_1e21_V_per_m2": -23.6, "asymmetry": 0.07, "Vzz_axis": "towards a neighbouring Rh"}}}, "structure": {"cell": {"a": 14.473, "b": 4.359, "c": 7.399, "beta": 120.85}, "sites": [["La", "4i", 0.1368, 0, 0.799], ["La", "4i", 0.3753, 0, 0.7059], ["Rh", "2a", 0, 0, 0], ["Ir", "4i", 0.2408, 0, 0.2404]], "relaxed_in": "r²SCAN", "starting_structure": "a calculated one from the Alexandria database"}, "ground_state": {"method": "r²SCAN", "program": "dft", "energy_above_hull_meV_per_atom": 11, "magnetic_order": "none"}, "notes_on_the_results": {"notes": ["The parameters are for atoms at rest. Velocities are for the γ ray of 73 keV. The splitting has the sign of eQVzz, for the ground level's tabulated quadrupole moment Q of +751 mb (Stone, IAEA, INDC(NDS)-0833, 2021).", "By Löwdin's projections in the DFT code, Ir's d orbitals hold 8.13 electrons, and dxy + dx²−y² − (dxz + dyz)/2 − dz² is +0.03, with z along the axis of Vzz. These counts move charge from anions to cations, so they compare only between sites with like neighbours, and to about 0.03 electron. A positive imbalance makes Vzz more positive, but uneven p orbitals, which aren't counted, often outweigh it.", "The isomer shift is against Ir metal, from the density at the nucleus by a straight line that is fitted to the measured shifts of 7 sites. So few sites make the known error itself unsure, and five of them are complex ions, which we calculated in salts of our own choice."]}, "run_times": {"this_property": ["r²SCAN single point with electric field gradients (7 atoms, 2,304 k-points): 98 s on 16 vCPUs (Intel Xeon).", "r²SCAN single point with electric field gradients on a coarser k-mesh as a check (7 atoms, 960 k-points): 3.2 min on 4 vCPUs (Intel Xeon).", "r²SCAN single point (7 atoms, 480 k-points): 15 s on 16 vCPUs (AMD EPYC).", "Together these used 43 vCPU-minutes."]}}